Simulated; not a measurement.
{"material": "amorphous Zr₀.₆Dy₀.₄O₁.₅₄N₀.₁₇ on Ge", "family": "amorphous insulators on silicon, germanium and other cubic channels", "design": {"channel": "Ge", "host": "Zr", "guest": "Dy", "share": 0.4, "nitrogen": 0.1}, "what": "one periodic stack of amorphous Zr₀.₆Dy₀.₄O₁.₅₄N₀.₁₇ and Ge(001), with two interfaces", "formula": "Dy18Zr27Ge88N10O82", "method": "A stack is periodic, with two abrupt interfaces on Ge(001), and has no native oxide, interlayer, hydrogen or fixed charge. The insulator has just enough extra anions to take the electrons of the faces' cut bonds. The insulator was melted and quenched between the faces by the learned potential PET-MAD, with every mass set to 25 u, under restraints that keep the channel whole, its back bonds free of anions, the anions apart and the film unpolarised. Then r²SCAN relaxed it for up to about eight steps at one k-point, with the channel's inner planes held, and lined up the two sides by the potentials at their atoms. The insulator's edges are medians over 6 cells of the glass alone, which PET-MAD quenched and r²SCAN relaxed. They are from PBE0 with 1/ε∞ of exact exchange, in one snapshot of PET-MAD's zero-point and 300 K vibrations. The channel's edges are HSE06's at r²SCAN's lattice, with the valence edge raised as spin–orbit coupling raises r²SCAN's. The code is our DFT code, but for the channel's lattice and spin–orbit shift and the glass's ε∞, which are VASP's.", "check_against_measurements": {"summary": "This method failed its check, against internal photoemission from one group on 12 channels and photoemission from seven groups on silicon. Between channels, a change in the insulator's conduction edge over the channel's valence edge was 0.68 eV off (root mean square), where 0.5 was allowed and predicting no change gives 0.70. A change of insulator was 0.69 eV off for electrons, against 0.64, and 0.87 for holes, against 0.92. Without silica, both were about twice as far off as predicting no change. Against internal photoemission, the conduction edges of insulators other than silica lay 0.5 eV too low on silicon, on average, and 0.5 eV too high on germanium. Barriers for holes were 0.7 eV too high on average, and Al₂O₃'s and HfO₂'s on silicon 0.9 to 2.3 eV too high. Nine of the alloy channels weren't compared, SiGe among them. The channel's gap, which the barrier for electrons subtracts, is unchecked, as are the density, the permittivity and the bonds.", "properties": {}}, "known_limit": "Where our DFT code holds a lanthanide's 4f shell in the core, it uses pslibrary's PAW files with an added f projector. That projector was set by agreement with VASP, so a repeat in VASP isn't wholly independent.", "caveats": ["The potential feels no long-range field, and it sets where the ions near the interface end up, and so the interface's dipole. Melting eight pairs again in r²SCAN moved their mean barriers by up to 0.7 eV, and the standard errors leave that out.", "A stack has a gap if r²SCAN gives it over 0.3 eV at its one k-point. The others are averaged in, and the mean is unsound if they are the majority.", "The learned potential treated Dy as Y. DFT has Dy with its 4f shell in the core, so the edges leave out any 4f levels.", "By our own rule, a cell is partly crystallised if its cations' strongest Bragg peak is over half a perfect crystal's. Glassy ones have 0.15 to 0.4 of it, and some lie between.", "The hybrid's gaps of these glasses can miss those of real films by about 2 eV either way. Silica's is 9.9 eV against a measured 8.9 (Afanas'ev and Stesmans, 2000)."], "this_stack": {"electron_barrier_ev": 1.638, "hole_barrier_ev": 2.441, "r2scan_gap_at_one_k_point_ev": 0.068}, "mean_of_all_stacks": {"electron_barrier_ev": 2.096, "hole_barrier_ev": 1.983, "percent_with_a_gap": 60.0}, "partly_crystallised": false, "strongest_bragg_peak_of_the_cations": 0.261, "mean_atom_of_the_channel_faces": {"bonds_to_insulator_anions": 2.0, "bonds_to_insulator_cations": 0.0, "bonds_along_the_face": 0.125, "share_with_under_four_bonds": 0.062}, "largest_force_left_ev_angstrom": 0.056, "quench_ps": 13.8, "structure_from_learned_potential": {"lattice_angstrom": [[11.361, 0.0, 0.0], [0.0, 11.361, 0.0], [0.0, 0.0, 31.152]], "sites_fractional": [["Ge", 0.0257, 0.0119, 0.462], ["Ge", 0.2233, 0.2372, 0.452], ["Ge", 0.0161, 0.5317, 0.461], ["Ge", 0.2312, 0.7199, 0.4623], ["Ge", 0.5259, 0.0189, 0.4583], ["Ge", 0.7298, 0.2481, 0.4621], ["Ge", 0.512, 0.5071, 0.4584], ["Ge", 0.736, 0.7237, 0.4574], ["Ge", 0.1106, 0.3816, 0.4111], ["Ge", 0.3777, 0.1267, 0.413], ["Ge", 0.1296, 0.8694, 0.415], ["Ge", 0.3736, 0.624, 0.4137], ["Ge", 0.6216, 0.371, 0.4105], ["Ge", 0.8768, 0.1275, 0.418], ["Ge", 0.6276, 0.8719, 0.4133], ["Ge", 0.8813, 0.6276, 0.4098], ["Ge", 0.9939, 0.2488, 0.3665], ["Ge", 0.2518, 0.9975, 0.3677], ["Ge", 0.0026, 0.7548, 0.3655], ["Ge", 0.2492, 0.4982, 0.3667], ["Ge", 0.4981, 0.249, 0.365], ["Ge", 0.7544, 0.0016, 0.3684], ["Ge", 0.4984, 0.7497, 0.3669], ["Ge", 0.7512, 0.4993, 0.3662], ["Ge", 0.125, 0.125, 0.3191], ["Ge", 0.375, 0.375, 0.3191], ["Ge", 0.125, 0.625, 0.3191], ["Ge", 0.375, 0.875, 0.3191], ["Ge", 0.625, 0.125, 0.3191], ["Ge", 0.875, 0.375, 0.3191], ["Ge", 0.625, 0.625, 0.3191], ["Ge", 0.875, 0.875, 0.3191], ["Ge", 0.0, 0.0, 0.2735], ["Ge", 0.25, 0.25, 0.2735], ["Ge", 0.0, 0.5, 0.2735], ["Ge", 0.25, 0.75, 0.2735], ["Ge", 0.5, 0.0, 0.2735], ["Ge", 0.75, 0.25, 0.2735], ["Ge", 0.5, 0.5, 0.2735], ["Ge", 0.75, 0.75, 0.2735], ["Ge", 0.125, 0.375, 0.2279], ["Ge", 0.375, 0.125, 0.2279], ["Ge", 0.125, 0.875, 0.2279], ["Ge", 0.375, 0.625, 0.2279], ["Ge", 0.625, 0.375, 0.2279], ["Ge", 0.875, 0.125, 0.2279], ["Ge", 0.625, 0.875, 0.2279], ["Ge", 0.875, 0.625, 0.2279], ["Ge", 0.0, 0.25, 0.1823], ["Ge", 0.25, 0.0, 0.1823], ["Ge", 0.0, 0.75, 0.1823], ["Ge", 0.25, 0.5, 0.1823], ["Ge", 0.5, 0.25, 0.1823], ["Ge", 0.75, 0.0, 0.1823], ["Ge", 0.5, 0.75, 0.1823], ["Ge", 0.75, 0.5, 0.1823], ["Ge", 0.125, 0.125, 0.1368], ["Ge", 0.375, 0.375, 0.1368], ["Ge", 0.125, 0.625, 0.1368], ["Ge", 0.375, 0.875, 0.1368], ["Ge", 0.625, 0.125, 0.1368], ["Ge", 0.875, 0.375, 0.1368], ["Ge", 0.625, 0.625, 0.1368], ["Ge", 0.875, 0.875, 0.1368], ["Ge", 0.9994, 0.9985, 0.0889], ["Ge", 0.2551, 0.2463, 0.0886], ["Ge", 0.9964, 0.4998, 0.0875], ["Ge", 0.2531, 0.7513, 0.0906], ["Ge", 0.4949, 0.003, 0.0904], ["Ge", 0.751, 0.254, 0.0885], ["Ge", 0.5012, 0.4957, 0.0918], ["Ge", 0.7631, 0.7408, 0.0915], ["Ge", 0.1251, 0.3709, 0.044], ["Ge", 0.3642, 0.1103, 0.0395], ["Ge", 0.1214, 0.8649, 0.043], ["Ge", 0.3805, 0.6234, 0.0474], ["Ge", 0.6177, 0.3747, 0.0415], ["Ge", 0.8835, 0.1312, 0.0412], ["Ge", 0.6261, 0.8615, 0.052], ["Ge", 0.8839, 0.6333, 0.0368], ["Ge", 0.0213, 0.2418, 0.9899], ["Ge", 0.1846, 0.9949, 0.9808], ["Ge", 0.0589, 0.7216, 0.9774], ["Ge", 0.2473, 0.5089, 0.0013], ["Ge", 0.5302, 0.2031, 0.9886], ["Ge", 0.7237, 0.0113, 0.0107], ["Ge", 0.5331, 0.7195, 0.0034], ["Ge", 0.6999, 0.5531, 0.9991], ["O", 0.2718, 0.6034, 0.7623], ["O", 0.1343, 0.8621, 0.8196], ["O", 0.5118, 0.7678, 0.6044], ["Zr", 0.4594, 0.3792, 0.9219], ["Zr", 0.968, 0.5431, 0.6198], ["O", 0.4716, 0.7914, 0.9578], ["O", 0.8542, 0.415, 0.6488], ["O", 0.9883, 0.9634, 0.5142], ["O", 0.1551, 0.6972, 0.8803], ["N", 0.584, 0.3711, 0.8656], ["O", 0.1417, 0.115, 0.4731], ["Dy", 0.8675, 0.8199, 0.5662], ["O", 0.4978, 0.9647, 0.5112], ["O", 0.9863, 0.6598, 0.673], ["Zr", 0.2803, 0.1319, 0.6184], ["Zr", 0.7669, 0.029, 0.8475], ["Zr", 0.7323, 0.7068, 0.7936], ["O", 0.7753, 0.5485, 0.7658], ["Zr", 0.3133, 0.9537, 0.7108], ["O", 0.5737, 0.4331, 0.7341], ["O", 0.96, 0.6968, 0.9317], ["O", 0.3039, 0.5686, 0.6849], ["O", 0.1709, 0.9959, 0.7502], ["O", 0.7449, 0.6057, 0.6802], ["Zr", 0.1424, 0.2994, 0.55], ["Zr", 0.474, 0.8107, 0.816], ["Dy", 0.1945, 0.6281, 0.5586], ["N", 0.6116, 0.0664, 0.9767], ["O", 0.851, 0.165, 0.8784], ["O", 0.7959, 0.0088, 0.5615], ["Zr", 0.0212, 0.1872, 0.852], ["Zr", 0.8379, 0.7592, 0.688], ["Zr", 0.1052, 0.8421, 0.6396], ["O", 0.6786, 0.2723, 0.695], ["Zr", 0.4363, 0.5468, 0.7368], ["Zr", 0.2934, 0.403, 0.652], ["O", 0.936, 0.0507, 0.8058], ["Zr", 0.8647, 0.1894, 0.7649], ["O", 0.2607, 0.7829, 0.6034], ["O", 0.8164, 0.6148, 0.5903], ["O", 0.1263, 0.5071, 0.8321], ["Dy", 0.3947, 0.8662, 0.5586], ["O", 0.4131, 0.4522, 0.7979], ["O", 0.8939, 0.4787, 0.877], ["Zr", 0.4974, 0.2162, 0.8419], ["O", 0.1282, 0.0474, 0.8728], ["O", 0.0916, 0.4492, 0.7482], ["Zr", 0.6447, 0.6463, 0.6263], ["O", 0.4418, 0.0171, 0.6006], ["O", 0.6081, 0.3132, 0.9536], ["O", 0.5176, 0.6122, 0.6716], ["O", 0.824, 0.8053, 0.7498], ["O", 0.2153, 0.9893, 0.6539], ["O", 0.9463, 0.2971, 0.8094], ["O", 0.6191, 0.489, 0.5912], ["Dy", 0.8043, 0.6528, 0.8939], ["O", 0.6443, 0.6584, 0.8514], ["O", 0.2517, 0.3141, 0.5003], ["O", 0.1022, 0.4689, 0.6619], ["Dy", 0.8413, 0.029, 0.6556], ["Zr", 0.4608, 0.4035, 0.5725], ["O", 0.3407, 0.5363, 0.5997], ["Zr", 0.5169, 0.529, 0.841], ["O", 0.0847, 0.4644, 0.577], ["Dy", 0.6161, 0.0827, 0.554], ["O", 0.9307, 0.1262, 0.7115], ["O", 0.3616, 0.0866, 0.86], ["N", 0.7359, 0.8207, 0.6365], ["Dy", 0.6846, 0.2869, 0.6248], ["O", 0.7302, 0.5264, 0.9431], ["Dy", 0.2354, 0.3744, 0.7875], ["N", 0.1708, 0.6064, 0.9628], ["O", 0.299, 0.7592, 0.5126], ["O", 0.6421, 0.8801, 0.8049], ["O", 0.4425, 0.5495, 0.9003], ["O", 0.4759, 0.4663, 0.5118], ["O", 0.1767, 0.1909, 0.8072], ["O", 0.982, 0.2448, 0.5344], ["Dy", 0.572, 0.0218, 0.7556], ["O", 0.0575, 0.6905, 0.7644], ["O", 0.6624, 0.0923, 0.6261], ["O", 0.9829, 0.9425, 0.608], ["Dy", 0.0092, 0.8922, 0.7604], ["Zr", 0.1857, 0.6763, 0.815], ["Dy", 0.4838, 0.9899, 0.922], ["Zr", 0.2389, 0.0195, 0.8119], ["N", 0.131, 0.616, 0.4872], ["O", 0.1175, 0.292, 0.8905], ["O", 0.3423, 0.3745, 0.7225], ["O", 0.4442, 0.8535, 0.8764], ["O", 0.3387, 0.4213, 0.9673], ["N", 0.3883, 0.9332, 0.78], ["Zr", 0.4925, 0.274, 0.7079], ["Zr", 0.2528, 0.1674, 0.9074], ["O", 0.604, 0.0837, 0.8692], ["O", 0.3023, 0.31, 0.5888], ["N", 0.1539, 0.1266, 0.5762], ["O", 0.3596, 0.6764, 0.8365], ["O", 0.8791, 0.3534, 0.7346], ["Zr", 0.7431, 0.4449, 0.7117], ["Zr", 0.1349, 0.5948, 0.7137], ["O", 0.5624, 0.2588, 0.5692], ["O", 0.2098, 0.7764, 0.6899], ["O", 0.354, 0.3061, 0.8747], ["O", 0.5385, 0.658, 0.7776], ["Dy", 0.0358, 0.8592, 0.8844], ["Dy", 0.7509, 0.5143, 0.5285], ["Zr", 0.3737, 0.7139, 0.6518], ["O", 0.04, 0.7097, 0.5932], ["O", 0.4886, 0.1983, 0.7793], ["Dy", 0.0737, 0.4963, 0.9022], ["O", 0.9717, 0.8856, 0.6885], ["O", 0.4339, 0.0923, 0.7014], ["O", 0.8401, 0.8916, 0.8766], ["Dy", 0.9449, 0.4929, 0.7972], ["O", 0.9181, 0.4979, 0.5018], ["O", 0.1973, 0.2477, 0.6611], ["Dy", 0.3395, 0.7116, 0.9096], ["Zr", 0.5741, 0.9353, 0.6492], ["O", 0.6398, 0.5984, 0.4734], ["O", 0.7814, 0.74, 0.5111], ["O", 0.2968, 0.9948, 0.94], ["Dy", 0.776, 0.3451, 0.9126], ["O", 0.1023, 0.8693, 0.9509], ["O", 0.632, 0.1258, 0.4798], ["O", 0.7351, 0.328, 0.5096], ["O", 0.4237, 0.1915, 0.9405], ["O", 0.6793, 0.9773, 0.7002], ["Dy", 0.0013, 0.2895, 0.6751], ["O", 0.7175, 0.1219, 0.7889], ["N", 0.4466, 0.8499, 0.6861], ["N", 0.4676, 0.3366, 0.648], ["Zr", 0.9674, 0.0932, 0.5642], ["N", 0.1289, 0.1414, 0.9643], ["O", 0.9085, 0.1843, 0.6227], ["O", 0.9383, 0.3311, 0.9541], ["O", 0.8772, 0.6796, 0.8285]]}, "structure_after_r2scan": {"lattice_angstrom": [[11.361, 0.0, 0.0], [0.0, 11.361, 0.0], [0.0, 0.0, 31.152]], "sites_fractional": [["Ge", 0.023, 0.0137, 0.4595], ["Ge", 0.2201, 0.2372, 0.4504], ["Ge", 0.0096, 0.5324, 0.4595], ["Ge", 0.2259, 0.7183, 0.4607], ["Ge", 0.5227, 0.021, 0.4559], ["Ge", 0.7257, 0.2498, 0.4612], ["Ge", 0.5087, 0.5079, 0.4574], ["Ge", 0.7324, 0.7262, 0.4557], ["Ge", 0.1075, 0.3812, 0.4106], ["Ge", 0.3758, 0.1291, 0.412], ["Ge", 0.1264, 0.8693, 0.4142], ["Ge", 0.3705, 0.6241, 0.4131], ["Ge", 0.6196, 0.3726, 0.4098], ["Ge", 0.8742, 0.1301, 0.4178], ["Ge", 0.6249, 0.8739, 0.4121], ["Ge", 0.8781, 0.6298, 0.4087], ["Ge", 0.9933, 0.2484, 0.3656], ["Ge", 0.2506, 0.9973, 0.367], ["Ge", 0.0021, 0.7544, 0.3643], ["Ge", 0.2474, 0.4969, 0.3661], ["Ge", 0.4981, 0.249, 0.364], ["Ge", 0.7541, 0.0024, 0.3676], ["Ge", 0.4971, 0.7485, 0.3661], ["Ge", 0.7502, 0.4995, 0.3654], ["Ge", 0.125, 0.125, 0.3191], ["Ge", 0.375, 0.375, 0.3191], ["Ge", 0.125, 0.625, 0.3191], ["Ge", 0.375, 0.875, 0.3191], ["Ge", 0.625, 0.125, 0.3191], ["Ge", 0.875, 0.375, 0.3191], ["Ge", 0.625, 0.625, 0.3191], ["Ge", 0.875, 0.875, 0.3191], ["Ge", 0.0, 0.0, 0.2735], ["Ge", 0.25, 0.25, 0.2735], ["Ge", 0.0, 0.5, 0.2735], ["Ge", 0.25, 0.75, 0.2735], ["Ge", 0.5, 0.0, 0.2735], ["Ge", 0.75, 0.25, 0.2735], ["Ge", 0.5, 0.5, 0.2735], ["Ge", 0.75, 0.75, 0.2735], ["Ge", 0.125, 0.375, 0.2279], ["Ge", 0.375, 0.125, 0.2279], ["Ge", 0.125, 0.875, 0.2279], ["Ge", 0.375, 0.625, 0.2279], ["Ge", 0.625, 0.375, 0.2279], ["Ge", 0.875, 0.125, 0.2279], ["Ge", 0.625, 0.875, 0.2279], ["Ge", 0.875, 0.625, 0.2279], ["Ge", 0.0, 0.25, 0.1823], ["Ge", 0.25, 0.0, 0.1823], ["Ge", 0.0, 0.75, 0.1823], ["Ge", 0.25, 0.5, 0.1823], ["Ge", 0.5, 0.25, 0.1823], ["Ge", 0.75, 0.0, 0.1823], ["Ge", 0.5, 0.75, 0.1823], ["Ge", 0.75, 0.5, 0.1823], ["Ge", 0.125, 0.125, 0.1368], ["Ge", 0.375, 0.375, 0.1368], ["Ge", 0.125, 0.625, 0.1368], ["Ge", 0.375, 0.875, 0.1368], ["Ge", 0.625, 0.125, 0.1368], ["Ge", 0.875, 0.375, 0.1368], ["Ge", 0.625, 0.625, 0.1368], ["Ge", 0.875, 0.875, 0.1368], ["Ge", 0.9998, 0.9968, 0.0891], ["Ge", 0.2514, 0.2503, 0.089], ["Ge", 0.9948, 0.5001, 0.0875], ["Ge", 0.2525, 0.7523, 0.0907], ["Ge", 0.4967, 0.0026, 0.0907], ["Ge", 0.7506, 0.2516, 0.0887], ["Ge", 0.4988, 0.4961, 0.0916], ["Ge", 0.7626, 0.7418, 0.091], ["Ge", 0.1215, 0.3726, 0.0426], ["Ge", 0.3738, 0.1219, 0.0412], ["Ge", 0.1218, 0.8648, 0.0424], ["Ge", 0.3763, 0.6236, 0.0467], ["Ge", 0.6194, 0.3762, 0.0424], ["Ge", 0.8818, 0.1285, 0.0416], ["Ge", 0.6233, 0.8589, 0.0509], ["Ge", 0.8811, 0.6303, 0.0357], ["Ge", 0.0152, 0.24, 0.9907], ["Ge", 0.1744, 0.9932, 0.9786], ["Ge", 0.0496, 0.7234, 0.9777], ["Ge", 0.2419, 0.5125, 0.0002], ["Ge", 0.5295, 0.2044, 0.9868], ["Ge", 0.7177, 0.0124, 0.0108], ["Ge", 0.5277, 0.7197, 0.0023], ["Ge", 0.6959, 0.5534, 0.9988], ["O", 0.2635, 0.6049, 0.761], ["O", 0.1297, 0.8648, 0.8189], ["O", 0.5042, 0.7736, 0.6021], ["Zr", 0.4547, 0.3834, 0.9214], ["Zr", 0.9582, 0.5507, 0.619], ["O", 0.469, 0.7934, 0.9564], ["O", 0.8466, 0.4198, 0.6466], ["O", 0.9836, 0.9683, 0.5119], ["O", 0.149, 0.6982, 0.879], ["N", 0.5772, 0.3753, 0.8649], ["O", 0.144, 0.1103, 0.4695], ["Dy", 0.854, 0.8225, 0.5668], ["O", 0.4892, 0.9677, 0.5084], ["O", 0.9685, 0.6537, 0.6752], ["Zr", 0.2697, 0.1404, 0.6162], ["Zr", 0.7636, 0.0353, 0.8461], ["Zr", 0.7272, 0.7088, 0.7926], ["O", 0.7694, 0.5527, 0.7634], ["Zr", 0.3107, 0.9628, 0.7103], ["O", 0.5662, 0.4378, 0.7309], ["O", 0.9561, 0.6981, 0.9294], ["O", 0.295, 0.573, 0.6838], ["O", 0.1653, 0.9976, 0.7494], ["O", 0.733, 0.6103, 0.6781], ["Zr", 0.1293, 0.3064, 0.5478], ["Zr", 0.4691, 0.8151, 0.8144], ["Dy", 0.1843, 0.634, 0.5576], ["N", 0.6091, 0.0669, 0.9753], ["O", 0.8465, 0.1715, 0.8764], ["O", 0.7844, 0.012, 0.5575], ["Zr", 0.0181, 0.193, 0.8518], ["Zr", 0.8279, 0.7632, 0.6874], ["Zr", 0.0998, 0.8562, 0.6375], ["O", 0.6697, 0.2799, 0.6893], ["Zr", 0.4287, 0.5512, 0.7354], ["Zr", 0.2815, 0.4093, 0.6504], ["O", 0.9347, 0.0535, 0.8043], ["Zr", 0.8664, 0.1903, 0.7634], ["O", 0.2513, 0.7918, 0.6005], ["O", 0.8075, 0.6196, 0.588], ["O", 0.1203, 0.5112, 0.8301], ["Dy", 0.388, 0.8684, 0.5565], ["O", 0.4069, 0.4558, 0.7964], ["O", 0.8892, 0.48, 0.8769], ["Zr", 0.4905, 0.2193, 0.8411], ["O", 0.1226, 0.0521, 0.872], ["O", 0.083, 0.4527, 0.7463], ["Zr", 0.6345, 0.65, 0.6246], ["O", 0.4305, 0.024, 0.597], ["O", 0.6035, 0.3186, 0.9538], ["O", 0.5067, 0.619, 0.6699], ["O", 0.818, 0.8097, 0.7492], ["O", 0.2092, 0.9972, 0.6528], ["O", 0.9468, 0.3004, 0.8073], ["O", 0.6118, 0.4928, 0.5905], ["Dy", 0.7986, 0.6503, 0.893], ["O", 0.6383, 0.6604, 0.8499], ["O", 0.2414, 0.3147, 0.499], ["O", 0.0937, 0.4737, 0.6599], ["Dy", 0.8312, 0.0309, 0.6539], ["Zr", 0.455, 0.4048, 0.5725], ["O", 0.3301, 0.5447, 0.5985], ["Zr", 0.5089, 0.533, 0.8401], ["O", 0.0723, 0.4702, 0.5752], ["Dy", 0.6034, 0.0857, 0.552], ["O", 0.9247, 0.1303, 0.708], ["O", 0.3558, 0.0897, 0.86], ["N", 0.7293, 0.8256, 0.6339], ["Dy", 0.6939, 0.2861, 0.6206], ["O", 0.7274, 0.5268, 0.943], ["Dy", 0.228, 0.3807, 0.7855], ["N", 0.1649, 0.6117, 0.9623], ["O", 0.291, 0.7605, 0.511], ["O", 0.6354, 0.8836, 0.8029], ["O", 0.4355, 0.5537, 0.8996], ["O", 0.4746, 0.469, 0.511], ["O", 0.1739, 0.1951, 0.8062], ["O", 0.9747, 0.2446, 0.5285], ["Dy", 0.5693, 0.0282, 0.755], ["O", 0.0516, 0.6954, 0.7636], ["O", 0.6532, 0.0919, 0.6235], ["O", 0.9705, 0.951, 0.6062], ["Dy", 0.0041, 0.8929, 0.7596], ["Zr", 0.1805, 0.6801, 0.8136], ["Dy", 0.4778, 0.9932, 0.9209], ["Zr", 0.2323, 0.0241, 0.8115], ["N", 0.1254, 0.6152, 0.4856], ["O", 0.113, 0.2973, 0.8903], ["O", 0.3341, 0.3779, 0.7207], ["O", 0.4386, 0.8566, 0.8751], ["O", 0.3303, 0.4229, 0.9657], ["N", 0.3834, 0.9391, 0.7786], ["Zr", 0.4856, 0.2807, 0.7043], ["Zr", 0.2474, 0.1716, 0.908], ["O", 0.5991, 0.0872, 0.8674], ["O", 0.2909, 0.3168, 0.5864], ["N", 0.1378, 0.136, 0.576], ["O", 0.3538, 0.6802, 0.8354], ["O", 0.8707, 0.3546, 0.7324], ["Zr", 0.7359, 0.4489, 0.7092], ["Zr", 0.1251, 0.5998, 0.712], ["O", 0.5578, 0.2634, 0.5676], ["O", 0.1961, 0.7758, 0.686], ["O", 0.3484, 0.3091, 0.8753], ["O", 0.5312, 0.6629, 0.7756], ["Dy", 0.0285, 0.8611, 0.8833], ["Dy", 0.7426, 0.5188, 0.5267], ["Zr", 0.3609, 0.7168, 0.6494], ["O", 0.0306, 0.7158, 0.5939], ["O", 0.4876, 0.2025, 0.7786], ["Dy", 0.0705, 0.5087, 0.9003], ["O", 0.964, 0.8862, 0.6863], ["O", 0.4297, 0.0976, 0.7007], ["O", 0.8362, 0.8967, 0.8741], ["Dy", 0.9389, 0.4949, 0.7953], ["O", 0.9094, 0.4995, 0.4998], ["O", 0.1863, 0.2532, 0.6595], ["Dy", 0.3353, 0.7158, 0.9084], ["Zr", 0.5649, 0.939, 0.647], ["O", 0.6367, 0.6002, 0.4708], ["O", 0.7747, 0.7416, 0.5097], ["O", 0.2907, 0.9955, 0.9393], ["Dy", 0.7728, 0.3461, 0.9129], ["O", 0.0896, 0.874, 0.9498], ["O", 0.6266, 0.1285, 0.4778], ["O", 0.7298, 0.3297, 0.5086], ["O", 0.4213, 0.1934, 0.94], ["O", 0.6702, 0.9792, 0.6981], ["Dy", 0.9907, 0.2944, 0.6722], ["O", 0.7179, 0.1241, 0.7866], ["N", 0.4335, 0.8555, 0.6825], ["N", 0.4525, 0.3408, 0.6452], ["Zr", 0.9541, 0.0964, 0.5602], ["N", 0.1243, 0.1427, 0.9639], ["O", 0.885, 0.1923, 0.6192], ["O", 0.9258, 0.3227, 0.9552], ["O", 0.8714, 0.6784, 0.8274]]}, "definitions": "The barrier for holes is the channel's valence edge less the insulator's, and that for electrons is the insulator's conduction edge less the channel's. By our own rule, the glass's valence edge passes over one filled level for every 20 anions, which in oxides usually puts it 0.2 to 0.7 eV under the highest, and with nitrogen can put it further. Its conduction edge passes over up to as many empty levels that are spread over fewer than ten atoms.", "run_times": ["r²SCAN and HSE06 on the channel's crystal in our DFT code (8 atoms): 44 s on 16 vCPUs (Intel Xeon).", "melt, quench and vibrations of the glass with PET-MAD, 6 runs (95 atoms): 856 to 985 s each on 4 vCPUs (Intel Xeon).", "r²SCAN relaxation of the glass in our DFT code, 6 runs (95 atoms): 174 to 399 s each on 16 vCPUs (AMD EPYC, Intel Xeon).", "levels of the glass in our DFT code, once with HSE06 and twice with dielectric-dependent PBE0, 6 runs (95 atoms): 285 to 389 s each on 16 vCPUs (AMD EPYC, Intel Xeon).", "melt and quench of the insulator on the channel with PET-MAD, 10 runs (225 atoms): 520 to 1,247 s each on 16 vCPUs (AMD EPYC, Intel Xeon).", "r²SCAN relaxation of the stack in our DFT code, 10 runs (225 atoms): 283 to 446 s each on 16 vCPUs (AMD EPYC)."]}